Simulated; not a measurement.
{"material": "amorphous Ta₀.₉Sc₀.₁O₂.₄ on GaN", "family": "amorphous insulators on GaN and silicon carbide", "design": {"channel": "GaN", "host": "Ta", "guest": "Sc", "share": 0.1, "nitrogen": 0}, "what": "one cell of amorphous Ta₀.₉Sc₀.₁O₂.₄", "formula": "Sc3Ta27O72", "method": "Quenched from the melt with the learned potential PET-MAD, which also gave the vibrations, and relaxed with its cell in r²SCAN (our DFT code). The gap with vibrations is from one snapshot, so its difference from the gap at rest is noisy. A gap is at Γ. It passes over one filled level for every 20 anions, and up to as many empty ones that are spread over fewer than ten atoms. The optical permittivity is from r²SCAN in VASP.", "check_against_measurements": {"summary": "Barriers for holes were compared with 18 photoemission values from three groups, mostly of simple oxides on GaN. A change of insulator within one group's values was 0.63 eV off, against 1.03 eV for predicting no change, but among the metal oxides alone it was hardly better than predicting no change. Barriers for electrons failed the same check (1.6 eV off, no better than no change), and oxynitrides, the interface's own dipole and the other properties are unchecked.", "properties": {"barrier for holes": {"bar": "missed, with an error in a change of 0.63 eV, where 0.5 was allowed and predicting no change gives 1.03", "least_change_taken_as_resolved": "0.65 eV"}}, "failed": {"barrier for electrons": "an error in a change of 1.63 eV, against a bar of 0.50 and 1.60 for predicting no change"}}, "known_limit": "Against 12 measured cases on GaN and SiC, ten of this method's conduction edges were within about 0.8 eV, as often high as low. MgO's was about 3 eV too low, and that of an oxide of Al and Ti 1.5 eV too high. So a change in the barrier for electrons between insulators was no better than predicting none.", "caveats": ["By our own rule, a cell is partly crystallised if its cations' strongest Bragg peak is over half a perfect crystal's. Glassy ones have 0.15 to 0.4 of it, and some lie between.", "The hybrid's gaps of these glasses can miss those of real films by about 2 eV either way. Silica's is 9.9 eV against a measured 8.9 (Afanas'ev and Stesmans, 2000), and MgO's barriers on GaN are 2.3 eV for holes and 0.1 for electrons, against a measured 1.2 and 2.8 (Supardan and colleagues, 2019)."], "quench_ps": 13.8, "partly_crystallised": false, "density_g_cm3": 6.131, "optical_permittivity_zz": 3.706, "gap_ev": {"r2scan": 4.149, "hse06": 5.233, "dielectric_dependent_pbe0": 6.186, "dielectric_dependent_pbe0_with_vibrations": 5.928}, "cations": {"Sc": {"anions_around": 5.333, "median_bond_angstrom": 2.072}, "Ta": {"anions_around": 5.519, "median_bond_angstrom": 1.943}}, "largest_force_left_ev_angstrom": 0.067, "structure_from_learned_potential": {"lattice_angstrom": [[11.844, 0.0, 0.0], [0.0, 11.844, 0.0], [0.0, 0.0, 11.844]], "sites_fractional": [["O", 0.7302, 0.874, 0.1608], ["Ta", 0.2945, 0.7159, 0.5827], ["Ta", 0.7038, 0.1399, 0.268], ["O", 0.4001, 0.6946, 0.9259], ["Ta", 0.0296, 0.0257, 0.3248], ["O", 0.0054, 0.3467, 0.8571], ["O", 0.019, 0.1832, 0.6635], ["Ta", 0.4376, 0.4768, 0.463], ["O", 0.0185, 0.742, 0.1506], ["O", 0.3148, 0.5039, 0.3695], ["Ta", 0.4277, 0.2175, 0.5333], ["O", 0.3847, 0.3374, 0.1578], ["O", 0.4052, 0.5787, 0.135], ["O", 0.2109, 0.7116, 0.0075], ["O", 0.9487, 0.7376, 0.6001], ["Ta", 0.7855, 0.7772, 0.6202], ["O", 0.0318, 0.7936, 0.822], ["O", 0.5478, 0.995, 0.0028], ["Ta", 0.2463, 0.6843, 0.8477], ["O", 0.8002, 0.6543, 0.0555], ["O", 0.4147, 0.6271, 0.5247], ["Ta", 0.1003, 0.9289, 0.8331], ["O", 0.3305, 0.893, 0.0498], ["O", 0.7787, 0.9798, 0.9678], ["O", 0.4148, 0.3805, 0.5876], ["O", 0.8157, 0.4777, 0.8892], ["O", 0.8095, 0.9136, 0.7071], ["O", 0.7793, 0.1993, 0.3888], ["O", 0.1524, 0.3381, 0.0831], ["O", 0.8882, 0.9608, 0.3266], ["Ta", 0.7446, 0.8615, 0.3228], ["O", 0.5847, 0.5103, 0.406], ["Ta", 0.2981, 0.4626, 0.116], ["O", 0.5801, 0.2297, 0.2443], ["O", 0.9986, 0.5841, 0.3248], ["O", 0.6263, 0.7442, 0.3414], ["O", 0.1818, 0.5215, 0.2046], ["Ta", 0.9085, 0.6154, 0.1777], ["O", 0.8297, 0.1567, 0.8197], ["Ta", 0.6581, 0.8863, 0.0217], ["O", 0.2464, 0.1192, 0.0357], ["O", 0.6665, 0.7771, 0.9054], ["O", 0.0994, 0.0413, 0.4661], ["O", 0.2737, 0.762, 0.2038], ["O", 0.5322, 0.7877, 0.0984], ["Ta", 0.8645, 0.1157, 0.9877], ["Ta", 0.3827, 0.9739, 0.7258], ["O", 0.2131, 0.0335, 0.7368], ["O", 0.1038, 0.5868, 0.8497], ["Ta", 0.8526, 0.332, 0.8384], ["Ta", 0.3896, 0.7314, 0.0845], ["O", 0.2596, 0.4874, 0.9661], ["Ta", 0.7513, 0.625, 0.9046], ["O", 0.0311, 0.9687, 0.6685], ["O", 0.2006, 0.6896, 0.4526], ["Ta", 0.3866, 0.0332, 0.0202], ["O", 0.419, 0.1227, 0.4056], ["O", 0.4333, 0.0927, 0.1609], ["Ta", 0.1382, 0.105, 0.6102], ["O", 0.1156, 0.9199, 0.9934], ["O", 0.8333, 0.7293, 0.295], ["O", 0.3256, 0.868, 0.5977], ["O", 0.7576, 0.8573, 0.4887], ["O", 0.6529, 0.0021, 0.3223], ["Ta", 0.41, 0.2116, 0.2652], ["Ta", 0.1577, 0.56, 0.364], ["O", 0.1656, 0.686, 0.6794], ["O", 0.974, 0.029, 0.865], ["Sc", 0.5286, 0.708, 0.791], ["O", 0.8251, 0.3883, 0.4809], ["Ta", 0.7521, 0.2638, 0.5448], ["Ta", 0.1413, 0.1911, 0.1301], ["O", 0.8165, 0.1222, 0.5916], ["Sc", 0.9343, 0.508, 0.4913], ["Ta", 0.8941, 0.049, 0.7103], ["Ta", 0.002, 0.6503, 0.7227], ["O", 0.4901, 0.8738, 0.7665], ["O", 0.0096, 0.1382, 0.0483], ["O", 0.2621, 0.1978, 0.5693], ["O", 0.6482, 0.7218, 0.6665], ["Ta", 0.149, 0.8208, 0.1177], ["O", 0.1033, 0.4619, 0.4675], ["O", 0.981, 0.5159, 0.0836], ["Ta", 0.7065, 0.6092, 0.3659], ["O", 0.123, 0.9482, 0.2265], ["O", 0.6112, 0.5755, 0.8655], ["O", 0.7853, 0.5282, 0.2537], ["O", 0.3634, 0.6584, 0.7297], ["Sc", 0.0832, 0.4554, 0.9622], ["O", 0.5944, 0.246, 0.543], ["O", 0.9696, 0.5142, 0.657], ["O", 0.0282, 0.1652, 0.2611], ["O", 0.388, 0.0601, 0.8627], ["O", 0.4328, 0.3241, 0.3904], ["O", 0.7945, 0.1194, 0.1399], ["O", 0.4465, 0.0877, 0.6365], ["O", 0.7799, 0.3276, 0.6931], ["O", 0.248, 0.1904, 0.2537], ["O", 0.79, 0.6221, 0.4979], ["O", 0.2518, 0.8432, 0.821], ["O", 0.845, 0.6772, 0.7812], ["O", 0.8124, 0.2699, 0.9828]]}, "structure_after_r2scan": {"lattice_angstrom": [[11.668, -0.381, 0.268], [-0.381, 12.191, 0.264], [0.268, 0.264, 11.777]], "sites_fractional": [["O", 0.7282, 0.866, 0.1642], ["Ta", 0.3033, 0.7121, 0.5829], ["Ta", 0.7084, 0.1319, 0.2754], ["O", 0.3971, 0.7219, 0.9349], ["Ta", 0.0326, 0.0144, 0.3227], ["O", 0.9884, 0.3671, 0.8555], ["O", 0.0228, 0.1757, 0.6572], ["Ta", 0.4332, 0.4729, 0.4623], ["O", 0.9943, 0.7489, 0.1318], ["O", 0.33, 0.5247, 0.3577], ["Ta", 0.4311, 0.214, 0.5197], ["O", 0.4056, 0.3567, 0.1398], ["O", 0.4027, 0.5854, 0.1262], ["O", 0.2029, 0.7218, 0.0107], ["O", 0.9497, 0.7512, 0.6079], ["Ta", 0.7902, 0.7891, 0.6341], ["O", 0.0281, 0.7951, 0.8234], ["O", 0.5401, 0.978, 0.0059], ["Ta", 0.2424, 0.6851, 0.8544], ["O", 0.7856, 0.6303, 0.0662], ["O", 0.4093, 0.6062, 0.5413], ["Ta", 0.0992, 0.9285, 0.8319], ["O", 0.3206, 0.8954, 0.0873], ["O", 0.7715, 0.9858, 0.9724], ["O", 0.4134, 0.3633, 0.5817], ["O", 0.7806, 0.4682, 0.8896], ["O", 0.8015, 0.9178, 0.7182], ["O", 0.7877, 0.1885, 0.3916], ["O", 0.1742, 0.3406, 0.0531], ["O", 0.8858, 0.9534, 0.3253], ["Ta", 0.7363, 0.8556, 0.3275], ["O", 0.5865, 0.506, 0.4163], ["Ta", 0.304, 0.4636, 0.0971], ["O", 0.595, 0.2254, 0.2434], ["O", 0.0142, 0.6007, 0.3095], ["O", 0.6227, 0.7386, 0.3685], ["O", 0.19, 0.4967, 0.2006], ["Ta", 0.9065, 0.6091, 0.1797], ["O", 0.8418, 0.163, 0.8219], ["Ta", 0.6542, 0.8788, 0.0282], ["O", 0.2419, 0.1088, 0.031], ["O", 0.6709, 0.7728, 0.9184], ["O", 0.0975, 0.0358, 0.4626], ["O", 0.2395, 0.7268, 0.214], ["O", 0.5208, 0.79, 0.1187], ["Ta", 0.864, 0.1194, 0.988], ["Ta", 0.3859, 0.9635, 0.7239], ["O", 0.2164, 0.0286, 0.7268], ["O", 0.0883, 0.5963, 0.8576], ["Ta", 0.8345, 0.3349, 0.8412], ["Ta", 0.3757, 0.7351, 0.0942], ["O", 0.2603, 0.5222, 0.9507], ["Ta", 0.7355, 0.614, 0.9172], ["O", 0.0252, 0.9681, 0.6726], ["O", 0.2229, 0.6984, 0.4489], ["Ta", 0.3876, 0.0291, 0.0211], ["O", 0.4218, 0.1319, 0.3869], ["O", 0.4399, 0.1267, 0.1281], ["Ta", 0.1391, 0.0973, 0.6028], ["O", 0.1148, 0.9202, 0.9943], ["O", 0.8249, 0.7256, 0.2941], ["O", 0.3453, 0.8601, 0.5961], ["O", 0.7654, 0.8526, 0.4945], ["O", 0.651, 0.9907, 0.3272], ["Ta", 0.4219, 0.2298, 0.2478], ["Ta", 0.1794, 0.5827, 0.3426], ["O", 0.1681, 0.6894, 0.6828], ["O", 0.9732, 0.0252, 0.869], ["Sc", 0.5278, 0.7175, 0.8022], ["O", 0.8529, 0.3744, 0.4813], ["Ta", 0.7591, 0.2577, 0.5457], ["Ta", 0.1504, 0.1954, 0.1142], ["O", 0.811, 0.1213, 0.6031], ["Sc", 0.9457, 0.5112, 0.4831], ["Ta", 0.8958, 0.0538, 0.7182], ["Ta", 0.9966, 0.6547, 0.7252], ["O", 0.5024, 0.8816, 0.7641], ["O", 0.0127, 0.1621, 0.03], ["O", 0.2623, 0.1936, 0.553], ["O", 0.6505, 0.7176, 0.6766], ["Ta", 0.1371, 0.8207, 0.1185], ["O", 0.1152, 0.4891, 0.4563], ["O", 0.98, 0.5149, 0.087], ["Ta", 0.7147, 0.6108, 0.3798], ["O", 0.1238, 0.9275, 0.2386], ["O", 0.5866, 0.5813, 0.8865], ["O", 0.7941, 0.5204, 0.2781], ["O", 0.3653, 0.6655, 0.742], ["Sc", 0.0794, 0.4598, 0.9618], ["O", 0.5996, 0.2468, 0.5275], ["O", 0.9702, 0.528, 0.6514], ["O", 0.0387, 0.1468, 0.2436], ["O", 0.3865, 0.0452, 0.8624], ["O", 0.4272, 0.3319, 0.3766], ["O", 0.8038, 0.1133, 0.1477], ["O", 0.4409, 0.0858, 0.6263], ["O", 0.7689, 0.3199, 0.6949], ["O", 0.2571, 0.2035, 0.2348], ["O", 0.7988, 0.6101, 0.5054], ["O", 0.2527, 0.8467, 0.818], ["O", 0.8402, 0.6702, 0.7925], ["O", 0.7931, 0.2591, 0.9843]]}, "run_times": ["r²SCAN and HSE06 on the channel's crystal in our DFT code (4 atoms): 11 s on 16 vCPUs (Intel Xeon).", "melt, quench and vibrations of the glass with PET-MAD, 6 runs (102 atoms): 1,667 to 2,326 s each on 4 vCPUs (AMD EPYC).", "r²SCAN relaxation of the glass in our DFT code, 6 runs (102 atoms): 134 to 610 s each on 16 vCPUs (AMD EPYC, Intel Xeon).", "levels of the glass in our DFT code, once with HSE06 and twice with dielectric-dependent PBE0, 6 runs (102 atoms): 219 to 523 s each on 16 vCPUs (AMD EPYC, Intel Xeon).", "melt and quench of the insulator on the channel with PET-MAD, 10 runs (279 atoms): 696 to 2,383 s each on 16 vCPUs (AMD EPYC, Intel Xeon).", "r²SCAN relaxation of the stack in our DFT code, 10 runs (369 atoms): 390 to 768 s each on 16 vCPUs (AMD EPYC, Intel Xeon)."]}